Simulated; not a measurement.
{"formula": "Rb2(HF)(BF4)F", "space_group": "Cm", "property": "Bader charges", "method": {"name": "r²SCAN, with Bader's analysis of the density", "program": "our DFT code", "known_error": "In our tests on over 100 crystals, our DFT code's and VASP's mean charges of an element differed by 0.01 e in the median, and by about 0.3 e at most, in perchlorates, where our DFT code's match a calculation with all the electrons."}, "notes": ["Sites are numbered by element in the order of the structure's list, and are given only where an element's atoms differ by 0.05 e or more.", "A Bader charge is not an oxidation state: in a salt it's usually smaller, and in an alloy it also counts how the atoms share the space.", "Our own script averages the atoms' charges, and gives any maximum of the density on a bond between two like atoms of a non-metal or metalloid to those atoms.", "The remaining notes are on the crystal's structure and ground state.", "The gap of a halide in r²SCAN is typically 25 to 35% too narrow, by our tests."], "values": {"mean_charges_e": {"Rb": 0.93, "B": 2.52, "H": 0.73, "F": -0.85}, "charges_of_unlike_sites_e": {"F1": -0.87, "F2": -0.86, "F3": -0.83, "F4": -0.81, "F5": -0.86}, "mean_basin_volumes_Å3": {"Rb": 25.9, "B": 1.0, "H": 0.9, "F": 16.5}}, "structure": {"cell": {"a": 8.051, "b": 8.014, "c": 5.778, "beta": 124.82}, "sites": [["Rb", "4b", 0, 0.2377, 0], ["B", "2a", 0.4672, 0, 0.4717], ["H", "2a", 0.8924, 0, 0.4081], ["F", "2a", 0.3411, 0, 0.1723], ["F", "2a", 0.3412, 0, 0.567], ["F", "2a", 0.7998, 0, 0.1494], ["F", "2a", 0.9678, 0, 0.6304], ["F", "4b", 0.0847, 0.3558, 0.5615]], "relaxed_in": "r²SCAN", "starting_structure": "a calculated one from the Alexandria database"}, "ground_state": {"method": "r²SCAN", "program": "our DFT code", "energy_above_hull_meV_per_atom": 30, "magnetic_order": "none"}, "run_times": {"this_property": ["Our DFT code, r²SCAN single point with Bader charges (10 atoms, 252 k-points): 30 s on 4 vCPUs (Intel Xeon)."]}}